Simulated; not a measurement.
{"formula": "MgB4", "space_group": "Pnma", "property": "point defect", "of": {"defect": "C on B's site", "site": ["B", "4c", 0.2214, 0.25, 0.8477]}, "method": {"name": "r²SCAN supercell at one k-point, searched from several starting structures in PBEsol, corrected for its size, and set against HSE06's band edges", "program": "VASP 6.6.1, with our DFT code for the band edges and the permittivity, and pydefect 0.10.1 for the correction", "known_error": "Twenty donors' levels were 0.15 eV from measured ones on average, but the seven deeper than 0.1 eV were 0.4 off and the worst 1.4; formation energies were 0.5 eV off for Schottky and Frenkel pairs, nearly all in halides, and a like calculation of neutral oxygen vacancies was 0.8 eV off."}, "notes": ["Only the nearest neighbours are listed, so longer bonds may be left out."], "caution": "Some of these results are doubtful; see the notes after them.", "structure": {"cell": {"a": 5.483, "b": 4.38, "c": 7.398}, "sites": [["Mg", "4c", 0.043, 0.25, 0.1386], ["B", "4c", 0.0521, 0.25, 0.6478], ["B", "4c", 0.2214, 0.25, 0.8477], ["B", "8d", 0.1328, 0.0581, 0.4372]], "relaxed_in": "r²SCAN", "starting_structure": "a measured one from the Crystallography Open Database"}, "values": {"host_band_gap_eV": 0.67, "stable_charges": [1, 0], "further_charges_may_be_stable": true, "transition_levels": [{"charges": "+1/0", "above_valence_band_eV": null, "below_conduction_band_eV": null}], "formation_energy_with_fermi_level_at_valence_band_top_eV": {"+1": 1.22, "0": null}, "formation_energy_with_fermi_level_in_mid_gap_eV": 1.55, "growth_for_these_energies": {"favours_the_defect": "most", "chemical_potentials_from_elements_at_0_K_eV": {"C": -0.36, "B": -0.16}, "in_equilibrium_with": ["solid MgB₂ from the Materials Project", "solid MgB₁₂C₂ from the Materials Project"]}}, "ground_state": {"method": "r²SCAN", "program": "our DFT code", "energy_above_hull_meV_per_atom": 0, "magnetic_order": "none"}, "notes_on_the_results": {"notes": ["Charges from +1 to −1 were calculated, in a supercell of 120 atoms whose images lie 10.2 Å apart. There, at one k-point, VASP relaxed ten defect structures with PBEsol, and then, with r²SCAN, the best at each charge that the defect held. A relaxation stops, often at its first step in the second functional, once it is predicted to gain under 4 meV more in the first or 8 meV in the second, and that gain is counted. One that runs out of steps may have up to 50 meV left. The size correction (after Kumagai and Oba) uses a static permittivity of 11 to 37 by axis. Of three sites it is on the one that is lowest at a charge of +1, by 0.54 and 1.14 eV in PBEsol. Its other charges were started only there, and on another site its levels may differ.", "Aligned by the mean electrostatic potential, HSE06's valence-band top lies 0.21 eV below r²SCAN's, and its conduction-band bottom 0.01 eV above r²SCAN's, whose gap is 0.45 eV with the supercell's settings. Unless it is said below, a deep level stays put while those edges move, so its depth changes by that edge's shift.", "The level (+1/0) isn't settled: at a charge of 0, its electron might trap itself in so polar a crystal, and no distortion that would trap it was calculated. It isn't known whether the defect can turn negative.", "At a charge of +1, it has 4 B at 1.62 to 1.75 Å, where B had 4 B at 1.70 to 1.81 Å.", "These further numbers aren't settled. With a calculated band mass of 0.52 free-electron masses, a hydrogen-like model would bind the electron at a charge of 0 by roughly 0.019 eV.", "These numbers aren't settled, and are only for information. With the Fermi level at the valence-band top, the formation energy came out at 1.87 eV or less at a charge of 0. A bound isn't a run's energy, but that of the next charge with a weakly bound carrier added.", "The remaining notes are on the crystal's structure and ground state.", "In r²SCAN, a gap as narrow as this crystal's is often half the real one, or less."]}, "run_times": {"this_property": ["Our DFT code, r²SCAN single point (20 atoms, 48 k-points): 4 s on 4 vCPUs (AMD EPYC).", "Our DFT code, HSE06 single point with band energies (20 atoms, 108 k-points, bands at 3 k-points): 43 s on 16 vCPUs (AMD EPYC).", "Our DFT code, r²SCAN single point with band energies (20 atoms, 96 k-points, bands at 4 k-points): 9 s on 4 vCPUs (Intel Xeon).", "Our DFT code, r²SCAN DFPT Γ-point phonons, permittivity and Born charges with their ground state (20 atoms, 120 k-points, 1,568-point k-mesh for the field's response in a reduced basis): 3.5 min on 16 vCPUs (AMD EPYC).", "pydefect, finite-size charge corrections, 9 runs: 1 to 2 s each on 4 vCPUs (AMD EPYC), summing to 16 s.", "Its runs, timed or not, include those on the perfect crystal, and any on an element, but not those behind its hull of competing phases."]}}